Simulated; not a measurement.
{"formula": "YFe6Ga6", "space_group": "Immm", "property": "surface energy and work function", "of": {"face": "(0 1 1)", "terminations": ["2 Fe, with 2 Ga at 0.97 Å beneath it as cut", "2 Ga, with Fe at 0.59 Å beneath it as cut"]}, "method": {"name": "r²SCAN on a slab", "program": "dft", "known_error": "In our r²SCAN tests on four faces of Fe and Ni, work functions were 0.25 to 1.0 eV too low, and Fe's mean surface energy matched measurement; other magnets' are untested."}, "notes": ["The slab was started in the crystal's magnetic order, and no other was tried at the face.", "The surface stress is rough: in our test on one face of a metal, it went from 0.8 to 1.9 N/m with the mesh and the thickness.", "The moments are sizes, for each element's outermost atoms, however deep those lie. Each is within a sphere whose radius is about 0.4 of its atom's shortest bond, so a change in that bond at the face changes the value by that alone.", "The cut breaks 26.3 Fe–Ga (2.53 to 2.61 Å), 26.3 Ga–Ga (2.66 to 3.17 Å), 6.6 Fe–Fe (2.49 Å) and 6.6 Y–Fe (3.29 Å) bonds per nm², for the two new faces together.", "The slab's two sides differ, so its energy and stress are their means, and any pair of numbers is in the order of the terminations.", "The slab is bare and stoichiometric. A learned potential (PET-OMat) chose its cut and starting positions, from which r²SCAN relaxed it, with its middle held. A reconstruction may have been missed, and no other thickness was tried.", "The remaining notes are on the crystal's structure and ground state.", "r²SCAN can give a metal moments that are too large, or that the real one lacks, and can choose the wrong order."], "values": {"mean_surface_energy_J_per_m2": 1.85, "work_function_eV": [3.98, 4.67], "mean_tensile_surface_stress_averaged_over_directions_N_per_m": 1.3, "outer_atoms_move_out_from_slab_middle_A": [{"Fe": -0.13}, {"Ga": -0.01}], "moment_within_spheres_of_topmost_atoms_μB": [{"Fe": 2.91}, {"Fe": 2.77}], "their_moment_within_spheres_in_the_crystal_μB": [{"Fe": 2.42}, {"Fe": 2.47}]}, "structure": {"cell": {"a": 5.009, "b": 8.553, "c": 8.627}, "sites": [["Y", "2a", 0, 0, 0], ["Fe", "4h", 0, 0.2579, 0.5], ["Fe", "8k", 0.25, 0.25, 0.25], ["Ga", "4g", 0, 0.3338, 0], ["Ga", "4i", 0, 0, 0.3459], ["Ga", "4j", 0.5, 0, 0.1884]], "relaxed_in": "r²SCAN", "starting_structure": "a calculated one from the Materials Project", "slab": {"atoms": 26, "thickness_A": 12.1, "surface_cell": {"a": 5.01, "b": 6.57, "gamma": 67.6}}}, "ground_state": {"method": "r²SCAN", "program": "dft", "energy_above_hull_meV_per_atom": 0, "magnetic_order": "ferromagnetic"}, "notes_on_the_results": {"notes": ["Another cut of this face gives 1.85 J/m²."]}, "run_times": {"this_property": ["The learned potential PET-OMat, first guess at the structure, which DFT may not use (13 atoms): 8 s on 4 vCPUs (Intel Xeon).", "The learned potential PET-OMat, screening and relaxations of candidate slabs, 3 runs (at most 96 atoms): from 61 s (1 face) to 2.5 min (12 faces) on 16 vCPUs, summing to 4.6 min.", "r²SCAN relaxation in a fixed cell, 5 runs (spin-polarised, cell with vacuum): from 2.0 min (26 atoms, 64 k-points, 4 steps) to 9.2 min (78 atoms, 18 k-points, 5 steps) on 16 vCPUs (AMD EPYC), summing to 19 min.", "r²SCAN single point, 10 runs (spin-polarised): from 46 s (13 atoms, 11×11×11 k-mesh) to 13 min (78 atoms, 45 k-points, cell with vacuum) on 16 vCPUs (AMD EPYC), summing to 34 min.", "Together these used 15 vCPU-hours.", "These runs were for 5 cuts of its faces together."]}}